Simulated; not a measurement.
{"series": "Cu (in place of Rh) paired with another guest in Rh", "what_changes": "the other guest", "about": "These values are gathered from the members' own records, and the series may have further members that aren't given here. A pair of members is compared in the methods that have both. The methods disagree on it if two put it in opposite orders, each by more than any stated margin, and it's otherwise too close to tell if one is within that margin. Signs are counted likewise. A percentage is null where the mean size is within the margin. Agreement between methods doesn't show that they're right.", "quantities": [{"quantity": "the greatest binding energy among the forms calculated, positive where the two attract, in eV", "methods_and_checks": ["Plane-wave PAW DFT in VASP 6.6.1, at 0 K and with no zero-point energy, in one periodic supercell of the ideal crystal. The learned potential PET-MAD proposed starts, and r²SCAN relaxed them. PBEsol and RPBE are single points on those structures, scaled to each one's own volume, and might themselves prefer others. All three share r²SCAN's corrections for a denser k-mesh and for elastic images. Against five measured pairs of substitutional metals in Cu and Ag, r²SCAN's mean error is 0.03 eV (29%), and it missed our mark on their differences, so close members may be out of order. It binds six measured pairs with interstitial guests in Nb and Ta 8 to 80% too weakly, which met our mark for two interstitials, and missed it for an interstitial with a substitutional guest. Compounds haven't been checked. In three tests in Al and Cu, a larger cell moved r²SCAN's values by 0.001 to 0.08 eV (2 to 60%)."], "members": [{"member": "C (between the sites)", "note": "r²SCAN's are 3.32 Å apart.", "r²SCAN": 0.15, "PBEsol": 0.15, "RPBE": 0.141}, {"member": "N (between the sites)", "note": "r²SCAN's are 3.32 Å apart.", "r²SCAN": 0.176, "PBEsol": 0.18, "RPBE": 0.167}, {"member": "O (between the sites)", "note": "r²SCAN's are 1.84 Å apart.", "r²SCAN": 0.344, "PBEsol": 0.374, "RPBE": 0.294}], "agreement": {"margin": 0.02, "all methods": {"on_each_member's_sign": {"agree": 3, "disagree": 0}, "on_each_pair's_order": {"agree": 3, "disagree": 0}}, "PBEsol against r²SCAN": {"on_each_member's_sign": {"agree": 3, "disagree": 0}, "on_each_pair's_order": {"agree": 3, "disagree": 0}, "mean_difference": 0.0113, "mean_absolute_difference_as_percent_of_the_mean_size": 5.1, "mean_absolute_difference_in_changes_between_members_as_percent_of_their_mean_size": 15.5}, "RPBE against r²SCAN": {"on_each_member's_sign": {"agree": 3, "disagree": 0}, "on_each_pair's_order": {"agree": 3, "disagree": 0}, "mean_difference": -0.0227, "mean_absolute_difference_as_percent_of_the_mean_size": 10.1, "mean_absolute_difference_in_changes_between_members_as_percent_of_their_mean_size": 21.1}}}, {"quantity": "the binding energy of the closest form calculated (r²SCAN's lowest of any within 0.15 Å of the least distance), positive where the two attract, in eV", "methods_and_checks": ["Plane-wave PAW DFT in VASP 6.6.1, at 0 K and with no zero-point energy, in one periodic supercell of the ideal crystal. The learned potential PET-MAD proposed starts, and r²SCAN relaxed them. PBEsol and RPBE are single points on those structures, scaled to each one's own volume, and might themselves prefer others. All three share r²SCAN's corrections for a denser k-mesh and for elastic images. Against five measured pairs of substitutional metals in Cu and Ag, r²SCAN's mean error is 0.03 eV (29%), and it missed our mark on their differences, so close members may be out of order. It binds six measured pairs with interstitial guests in Nb and Ta 8 to 80% too weakly, which met our mark for two interstitials, and missed it for an interstitial with a substitutional guest. Compounds haven't been checked. In three tests in Al and Cu, a larger cell moved r²SCAN's values by 0.001 to 0.08 eV (2 to 60%)."], "members": [{"member": "C (between the sites)", "note": "r²SCAN's are 2.01 Å apart.", "r²SCAN": 0.062, "PBEsol": 0.047, "RPBE": 0.015}, {"member": "N (between the sites)", "note": "r²SCAN's are 2.03 Å apart.", "r²SCAN": 0.174, "PBEsol": 0.149, "RPBE": 0.126}, {"member": "O (between the sites)", "note": "r²SCAN's are 1.84 Å apart.", "r²SCAN": 0.344, "PBEsol": 0.374, "RPBE": 0.294}], "agreement": {"margin": 0.02, "all methods": {"on_each_member's_sign": {"agree": 2, "disagree": 0, "too_close_to_tell": 1}, "on_each_pair's_order": {"agree": 3, "disagree": 0}}, "PBEsol against r²SCAN": {"on_each_member's_sign": {"agree": 3, "disagree": 0}, "on_each_pair's_order": {"agree": 3, "disagree": 0}, "mean_difference": -0.00333, "mean_absolute_difference_as_percent_of_the_mean_size": 12.1, "mean_absolute_difference_in_changes_between_members_as_percent_of_their_mean_size": 19.5}, "RPBE against r²SCAN": {"on_each_member's_sign": {"agree": 2, "disagree": 0, "too_close_to_tell": 1}, "on_each_pair's_order": {"agree": 3, "disagree": 0}, "mean_difference": -0.0483, "mean_absolute_difference_as_percent_of_the_mean_size": 25.0, "mean_absolute_difference_in_changes_between_members_as_percent_of_their_mean_size": 1.1}}}]}